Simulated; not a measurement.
{"guest": "N", "face": "PtSi(011)", "about": "N in place of Pt, from the face inwards. That bears on whether it gathers at the face of a growing film of PtSi, or is buried in it. The face was cut from the crystal with a = 5.66, b = 3.63, c = 5.97 Å, with Si outermost.", "method": "Plane-wave PAW DFT in VASP 6.6.1, with its usual datasets at 450 eV. rev-vdW-DF2 made the structures, from the proposals of the learned potential PET-MAD. RPBE, BEEF-vdW and r²SCAN+rVV10 are single points on those, with all lengths scaled to each one's own lattice. The face is an ideal one, in a small cell with no other defect, and energies are electronic unless they say otherwise. The slab is Pt32Si32, 11.3 Å thick with its lowest 20 atoms held, in a cell of 0.79 nm² by 24.9 Å. Its k-mesh is 3×3 for structures and 4×4 shifted for energies, which are extrapolated from a Gaussian smearing of 0.2 eV, and have a dipole correction. The slab's runs have no spin, and each state was tested for a magnet from one start in rev-vdW-DF2. As the clean slab relaxed, an atom moved by 0.34 Å from the ideal cut. Against rev-vdW-DF2's, lengths are +0.7% in RPBE, +0.5% in BEEF-vdW, -0.5% in r²SCAN+rVV10. The guest is counted from NH3 less 3/2 H2, in the gas, and the atom that it replaces from solid Pt, which needn't be in equilibrium with this compound.", "search": "One Pt atom was replaced in each of 2 of its planes. At each site, PET-MAD relaxed 32 starts up to 1.5 Å off the site, and DFT the lowest one or two that stayed within 2.4 Å of it and left the other atoms on theirs. Any structure in which whole planes of the film had slid was set aside, even if lower, since these values are for the unfaulted film. The guest may be lower between the atoms, on top of the face, or where a neighbour has filled the site, none of which is sought here, and nor is any barrier.", "known_errors": ["Our check against measurements, mostly quoted ones, had only lone atoms in pure metals, with no halogen and only two on a lattice site. It added the interstitials' zero-point energies. For the deepest H's energy against the enthalpy of solution in the bulk, in 14 cases (H), rev-vdW-DF2 was off by a mean 0.11 eV (24% of their mean size), and by 21% in the changes between them, which met our mark. The first figure is 42% in RPBE, 52% in BEEF-vdW and 23% in r²SCAN+rVV10. For the face's state against the deepest, beside the enthalpy of segregation, in 15 cases (C, S, Si and H), rev-vdW-DF2 was off by a mean 0.29 eV (23% of their mean size), and by 56% in the changes between them, which missed our mark. The first figure is 25% in RPBE, 25% in BEEF-vdW and 30% in r²SCAN+rVV10. Those on a lattice site were off by 0.70 eV (50%) and 0.75 eV (79%), against measurements that we had marked beforehand as weak.", "In random samples, the differences between a case's states and tops moved by a mean 0.01 eV (1% of their mean size) and at most 0.10 eV, in 174 cases, with two more k-points each way in rev-vdW-DF2. Lone atoms' formation energies then moved by a mean 0.01 eV (1% of their mean size) and at most 0.14 eV, in 171 cases. The Bader charges' grid wasn't tested.", "Our DFT code, a second code with its own datasets, differed on the energies between states and tops by a mean 0.02 eV (1% of their mean size) and at most 0.14 eV, in 122 cases, and in r²SCAN+rVV10 by a mean 0.02 eV (1% of their mean size) and at most 0.15 eV, in 122 cases. It didn't repeat the formation energies.", "On lattice sites, a larger slab moved those differences in rev-vdW-DF2 by a mean 0.11 eV (13% of their mean size) and at most 0.53 eV, in 18 cases, and the formation energies by a mean 0.09 eV (5% of their mean size) and at most 0.59 eV, in 20 cases.", "Between the atoms, a larger slab moved those differences in rev-vdW-DF2 by a mean 0.08 eV (4% of their mean size) and at most 0.37 eV, in 9 cases, and the formation energies by a mean 0.05 eV (4% of their mean size) and at most 0.20 eV, in 9 cases.", "With three times the starts, on the same potential, 1 of 119 states and 1 of 15 tops were new or over 0.05 eV lower."], "sites": [{"site_under_the_outermost_atoms_Å": 1.0, "the_guest_lies": "beside or over the vacancy, rather than in it", "formation_energy_eV": {"rev-vdW-DF2": 2.12, "RPBE": 2.41, "BEEF-vdW": 2.08, "r²SCAN+rVV10": 2.25, "range": "0.33 eV, 15% of their mean size", "signs": "agree"}, "energy_over_that_at_4.0_Å_eV": {"rev-vdW-DF2": 0.09, "RPBE": -0.12, "BEEF-vdW": -0.08, "r²SCAN+rVV10": 0.01, "range": "0.21 eV, of values near zero", "signs": "differ"}, "in_rev-vdW-DF2": {"move_off_the_site_Å": 1.9, "height_over_the_clean_face's_outermost_atoms_Å": 0.76, "nearest_neighbours_Å": {"Si": [1.7, 1.7]}, "bader_charge_e": -1.92, "largest_move_of_a_film_atom_Å": 1.01, "it_and_its_neighbours_Å": "N 0.00 0.00 0.76; Si -1.35 0.40 -0.18; Si 0.60 -1.27 -0.19"}}, {"site_under_the_outermost_atoms_Å": 4.0, "the_guest_lies": "beside or over the vacancy, rather than in it", "formation_energy_eV": {"rev-vdW-DF2": 2.03, "RPBE": 2.53, "BEEF-vdW": 2.16, "r²SCAN+rVV10": 2.23, "range": "0.50 eV, 22% of their mean size", "signs": "agree"}, "in_rev-vdW-DF2": {"move_off_the_site_Å": 1.15, "height_over_the_clean_face's_outermost_atoms_Å": -4.58, "nearest_neighbours_Å": {"Si": [1.73, 1.75, 1.76]}, "bader_charge_e": -2.17, "largest_move_of_a_film_atom_Å": 0.4, "it_and_its_neighbours_Å": "N 0.00 0.00 -4.58; Si -0.05 -1.65 -5.12; Si 0.04 1.16 -5.89; Si 1.20 0.27 -3.32"}}], "run_times": ["rev-vdW-DF2 single points on a crystal at several volumes in VASP, 2 runs (1 to 8 atoms): 353 to 790 s each on 16 vCPUs (AMD EPYC, Intel Xeon).", "RPBE single points on a crystal at several volumes in VASP, 2 runs (1 to 8 atoms): 21 to 208 s each on 16 vCPUs (AMD EPYC).", "BEEF-vdW single points on a crystal at several volumes in VASP, 2 runs (1 to 8 atoms): 467 to 862 s each on 16 vCPUs (AMD EPYC).", "r²SCAN+rVV10 single points on a crystal at several volumes in VASP, 2 runs (1 to 8 atoms): 132 to 845 s each on 16 vCPUs (AMD EPYC).", "a search with the learned potential PET-MAD, 3 runs (64 atoms): 73 to 85 s each on 16 vCPUs (AMD EPYC).", "rev-vdW-DF2 relaxation of a slab in VASP, with the learned potential PET-MAD choosing the steps, 6 runs (64 atoms): 589 to 1,164 s each on 16 vCPUs (AMD EPYC, Intel Xeon).", "rev-vdW-DF2 single point on a slab in VASP, with Bader's charges by critic2, 4 runs (64 atoms): 338 to 826 s each on 16 vCPUs (AMD EPYC).", "RPBE, BEEF-vdW and r²SCAN+rVV10 single points on a slab in VASP, 3 runs (64 atoms): 1,931 to 3,586 s each on 16 vCPUs (AMD EPYC, Intel Xeon).", "rev-vdW-DF2 test for spin in VASP, 3 runs (64 atoms): 1,245 to 10,446 s each on 16 vCPUs (AMD EPYC, Intel Xeon).", "rev-vdW-DF2 relaxation of a molecule, and its single points in four functionals, in VASP, 2 runs (2 to 4 atoms): 132 to 197 s each on 16 vCPUs (AMD EPYC, Intel Xeon)."]}